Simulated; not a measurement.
{"formula": "YOF", "space_group": "P4/nmm", "property": "band gap's change with temperature", "method": {"name": "the non-adiabatic theory of Allen, Heine and Cardona, with r²SCAN's electrons and harmonic phonons from displaced atoms in a supercell, and a learned potential's thermal expansion", "program": "VASP 6.6.1, with our DFT code for the Born charges, the electronic permittivity and the expansion's effect on the gap; UPET 0.3.1 for the learned potentials; phonopy 4.13.0 to test the phonons; and our own scripts for the force constants, the longest polar waves, Fröhlich's estimate and the expansion", "known_error": "In our tests on tetrahedral group IV, III–V and II–VI semiconductors, 12 slopes near 300 K were typically 12% off measurement, mostly too gentle, and 15 zero-point shifts 40% off (most against the values in Miglio et al., arXiv:2011.12765), mostly too large in size, but other crystals may err far more: in LiH the method missed nearly all of the gap's measured fall from 0 to 300 K."}, "notes": ["Each shift, and each change of the cell, is from the static crystal, whose atoms are at rest. A band edge's shift is positive upward in energy. The edges' wave vectors are the ground state's, and a real or warm crystal may order its valleys otherwise. Excitons, spin–orbit coupling and the phonons' anharmonicity are left out.", "The thermal expansion is by the quasi-harmonic approximation to first order, in the learned potential PET-OMAD, on a structure that the potential relaxed and DFT didn't. Its strains are put on the cell that is given, and DFT gives their effect on the gap.", "Such potentials' expansions are typically 10 to 20% off measurement, and sometimes far more, and they often err on which axis expands more.", "The phonons were calculated in one supercell, of 96 atoms and with one wave vector for its electrons, and interpolated to a mesh of 24×24×16, with a correction for longer polar waves.", "A broadening of the levels by 20 meV leaves the polar phonons' part of the slope unsure by about 20%, and usually too steep.", "Fröhlich's binding, αħω, is what the field of the polar phonons alone would give a carrier at its band edge, and is only for comparison. Its mass is the square of the mean of √m over directions and over the edge's bands, a polar phonon's energy from the edge.", "A band edge's k is in the reciprocal vectors of the cell that is given.", "The gap at 300 K is the ground state's gap plus the shift, so it has that gap's error.", "The remaining notes are on the crystal's structure and ground state.", "A real form can lie above another if it is made at high pressure or temperature. DFT can also misrank two forms, as r²SCAN puts rutile above anatase, and hcp Co above bcc.", "The gap in r²SCAN is typically 20 to 30% too narrow, by our tests."], "caution": "Some of these results are doubtful; see the notes after them.", "values": {"slope_at_300_K_meV_per_K": -1.27, "zero_point_shift_meV": -632, "shift_at_300_K_meV": -844, "change_from_0_to_300_K_meV": -212, "band_gap_at_300_K_in_r²SCAN_eV": 4.75, "by_vibrations_at_a_fixed_lattice": {"slope_at_300_K_meV_per_K": -1.09, "zero_point_shift_meV": -596, "shift_at_300_K_meV": -773}, "by_thermal_expansion": {"slope_at_300_K_meV_per_K": -0.18, "zero_point_shift_meV": -35, "shift_at_300_K_meV": -71}, "valence_edge_at_a_fixed_lattice": {"at": "a point near k = (0.24, 0.24, 0.48)", "slope_at_300_K_meV_per_K": 0.55, "zero_point_shift_meV": 355, "shift_at_300_K_meV": 441}, "conduction_edge_at_a_fixed_lattice": {"at": "Γ", "slope_at_300_K_meV_per_K": -0.55, "zero_point_shift_meV": -241, "shift_at_300_K_meV": -332}, "frohlich_coupling": {"hole": 5.5, "electron": 2.6}, "frohlich_binding_meV": {"hole": 344, "electron": 163}, "frohlich_mass_m_e": {"hole": 2.5, "electron": 0.55}, "mean_electronic_permittivity": 3.2, "mean_static_permittivity": 13.1, "mean_polar_phonon_meV": 62, "mean_phonon_meV": 37, "rms_displacement_along_one_axis_pm": {"O": {"0 K": 5.2, "300 K": 7.3}, "F": {"0 K": 6.4, "300 K": 10.3}, "Y": {"0 K": 3.4, "300 K": 6.4}}, "volume_change_in_a_learned_potential_percent": {"0 K": 0.91, "300 K": 1.87}, "axes_change_at_300_K_in_a_learned_potential_percent": {"a": 0.61, "c": 0.65}}, "measured": ["Measured on YOF (R-3m): band gap 7.2 eV (powder)."], "structure": {"origin_choice": 2, "cell": {"a": 3.833, "c": 5.45}, "sites": [["Y", "2c", 0.25, 0.25, 0.2113], ["O", "2a", 0.75, 0.25, 0], ["F", "2b", 0.75, 0.25, 0.5]], "relaxed_in": "r²SCAN", "starting_structure": "a calculated one from the Materials Project"}, "ground_state": {"method": "r²SCAN", "program": "our DFT code", "energy_above_hull_meV_per_atom": 17, "band_gap_eV": 5.59, "magnetic_order": "none"}, "notes_on_the_results": {"notes": ["A second learned potential, PET-MAD, gives its own expansion, likewise of a structure that it relaxed, which moves the gap by −32 meV at 0 K and −60 meV at 300 K, with a slope of −0.148 meV/K.", "Halving that mesh moves the shifts at 0 and 300 K by 13 and 13 meV, and the slope by 0.00 meV/K.", "A hole couples so strongly that it may well trap itself, which this theory leaves out.", "In a first supercell, of 48 atoms, a phonon branch came out imaginary or nearly so between the calculated wave vectors, so the run was repeated in one of 96 atoms, whose result this is.", "In the first supercell the gap's shifts at a fixed lattice, at 0 and 300 K, were −594 and −776 meV, with a slope of −1.113 meV/K, and may be far off.", "In VASP's runs for the vibrations, the gap between the wave vectors of the ground state's edges is 5.57 eV before any shift.", "The remaining notes are on the crystal's structure and ground state.", "The crystal lies 17 meV per atom above another structure of this formula, a measured one (COD 2106385) in space group R-3m."]}, "run_times": {"this_property": ["Our DFT code, r²SCAN single point, 8 runs (6 atoms): from 4 s (108 k-points) to 8 s (490 k-points) on 4 vCPUs, summing to 46 s.", "Our DFT code, r²SCAN DFPT permittivity and Born charges with their ground state (6 atoms, 108 k-points, 108-point k-mesh for the density and further k-points of its own for the field's response): 9 s on 4 vCPUs (AMD EPYC).", "The learned potential PET-OMAD, relaxation, and quasi-harmonic phonons in supercells (6-atom unit cell): 60 s on 4 vCPUs (AMD EPYC).", "Our DFT code, r²SCAN single point with band energies, 11 runs (6 atoms): from 3 s (108 k-points, bands at 1 k-point) to 6 s (108 k-points, bands at 47 k-points) on 4 vCPUs, summing to 46 s.", "The learned potential PET-MAD, relaxation, and quasi-harmonic phonons in supercells (6-atom unit cell): 90 s on 4 vCPUs (AMD EPYC)."]}}